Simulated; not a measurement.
{"material": "amorphous SiO₂/largely crystalline HfO₂ with an oxide layer of 75% Ga and 25% Ba", "family": "dipole layers between amorphous silica and largely crystalline hafnia", "design": {"dopant": "Ga", "codopant": "Ba", "share": 25}, "added_cations_1e14_per_cm2": {"Ba": 1.81, "Ga": 5.44}, "method": "Learned potentials made this structure. NEP89 quenched the two films, and PET-MAD relaxed them, and then, with every mass set to 25 u, melted the middle of the stack at 5000 K, held it at 3200 K for 4.5 ps, cooled it to 1400 K in 9 ps and then to 100 K, and relaxed it. r²SCAN at 500 eV (PAW, Γ point, dipole correction) then relaxed it for up to 12 steps, towards 0.12 eV/Å. Atoms tagged 0 stayed where the potentials put them, and those tagged 2 moved as one body. The undoped stacks' and crystalline oxides' values were calculated beforehand in the DFT code, with the same PAW files. A threshold shift is the vacuum step of a blank, which is the same stack with a layer of HfO₂, less this stack's.", "check_against_measurements": "This method missed its check: for six elements, differences between mean shifts were 0.32 V off, where 0.25 was allowed and predicting no change gives 0.44. That supports a large change's direction, and not its size. The other quantities are unchecked. No measured shift was compared for Ba. No measured shift was compared for Ga.", "limits": "There is no silicon channel, gate metal or fixed charge, and the layer was put at the interface by hand. The potentials have no explicit long-range electrostatics. PET-MAD's energies favour large dipoles more than r²SCAN's do, so it probably exaggerates differences between layers. The slab's free faces can set its gap. The melt's height is fixed by an assumed volume for each oxide, which the added thickness mostly repeats.", "note": "This is one small glass. Its step scatters from glass to glass by 0.6 to 1.2 V, depending on the layer, so only the mean of many is a prediction. A state's shares are as the DFT code divides it among the atoms, and another division would give other shares.", "zero_of_the_shifts": "The blank only adds HfO₂ to HfO₂, which should shift nothing, yet its vacuum step lies 0.26 ± 0.05 V from that of the stack with no layer, for an unknown cause. So the zero of these shifts is unsure by about that much, and those from the blank were mostly more negative than the measured ones.", "threshold_shift_of_all_cells_V": {"mean": -0.39, "standard_error": 0.079, "cells": 128, "mean_from_the_stack_with_no_layer": -0.126}, "r2SCAN": {"vacuum_step_hafnia_less_silica_eV": -0.109, "slab_gap_eV": 3.413, "highest_filled_state_shares": {"Si": 0.0, "O": 0.94, "Hf": 0.03, "Ga": 0.02, "Ba": 0.01}, "lowest_empty_state_shares": {"Si": 0.09, "O": 0.61, "Hf": 0.01, "Ga": 0.27, "Ba": 0.02}, "threshold_shift_V": -1.518, "largest_force_left_eV_per_angstrom": 0.064, "dopants": {"Ba": {"effective_coordination_number": 5.02, "oxygen_bond_angstrom": 2.732, "share_of_its_oxygens_on_Si": 0.42, "share_of_its_oxygens_on_Hf": 0.67}, "Ga": {"effective_coordination_number": 3.94, "oxygen_bond_angstrom": 1.859, "share_of_its_oxygens_on_Si": 0.38, "share_of_its_oxygens_on_Hf": 0.57}}, "Si_O_Si_bridges": 44, "oxygens_on_one_Si": 8, "O_O_bonds": 0}, "structure_from_the_learned_potentials": {"cell_angstrom": [10.5, 10.5, 29.0], "elements": "Si Si O O Si O O Si O Si Si Si O O O O Si Si O O O O Si O O O O O Si O Si O O O O O Si O Si O Si O O O O O O O O O Si O Si Si Si Si O Si O O O O O Si Si O O O O O O Si O O O O O O Hf O O O O O Hf O O Hf O Hf O O Hf O O O Hf Hf O Hf Hf O O Hf O O O O Hf Hf O Hf Hf Hf O O O O Hf O O O O O O O Hf O Hf Hf O O Hf O O O O Hf Hf Hf O Hf O O O O Ga Ga Ga O O O Ba O O O O Ga Ga Ba Ga O O", "tags": "1001111011100101110100101010010110101001110001111110100011100001001110101122122121122222211111211212222112122221212111122211111121222121212111221111111111111111111", "positions_angstrom": [[6.216, 3.488, 12.003], [10.06, 7.42, 6.33], [2.42, 7.739, 7.468], [3.363, 8.084, 9.805], [9.009, 2.884, 13.022], [0.506, 3.421, 9.39], [6.564, 5.977, 9.894], [6.4, 3.985, 6.876], [5.348, 9.671, 10.262], [2.298, 0.094, 12.128], [7.787, 0.208, 12.459], [7.18, 6.887, 6.024], [9.618, 8.591, 7.382], [3.483, 9.456, 12.104], [2.889, 2.609, 8.393], [0.322, 9.612, 9.948], [10.301, 4.234, 10.547], [7.515, 4.693, 9.603], [6.654, 5.325, 5.934], [0.898, 5.205, 11.164], [2.307, 5.9, 5.673], [6.117, 7.909, 5.293], [5.197, 5.794, 10.725], [0.992, 3.598, 6.867], [4.231, 4.74, 9.921], [8.722, 7.001, 5.464], [0.065, 7.6, 11.646], [6.251, 1.048, 8.44], [8.091, 9.01, 7.747], [5.431, 4.962, 12.144], [3.432, 8.661, 8.319], [2.192, 0.722, 10.618], [9.902, 3.265, 14.294], [0.709, 1.144, 8.314], [6.894, 3.497, 10.529], [4.889, 4.062, 7.446], [0.927, 6.386, 12.278], [2.571, 5.163, 8.147], [4.986, 8.916, 5.918], [2.495, 6.7, 12.527], [1.492, 0.087, 9.28], [0.852, 9.934, 12.494], [0.806, 8.001, 5.426], [0.138, 6.085, 7.091], [6.625, 2.439, 6.295], [8.799, 9.485, 12.017], [7.176, 0.784, 11.06], [9.749, 3.178, 11.638], [7.494, 3.562, 13.053], [9.018, 5.061, 10.013], [4.309, 8.658, 10.986], [2.778, 10.134, 8.311], [10.339, 9.18, 11.475], [1.266, 2.675, 8.201], [3.678, 4.028, 8.513], [6.469, 0.862, 6.816], [4.964, 7.242, 11.447], [5.81, 0.514, 15.006], [5.058, 2.434, 12.231], [7.447, 4.266, 8.076], [7.717, 10.283, 6.759], [4.834, 8.659, 7.524], [3.55, 8.438, 5.232], [6.602, 0.048, 9.721], [1.484, 5.181, 6.921], [7.299, 7.582, 7.509], [2.53, 1.182, 13.251], [7.77, 9.52, 9.24], [6.612, 0.037, 13.582], [5.354, 0.035, 5.891], [4.592, 10.04, 15.259], [2.321, 7.546, 5.854], [7.981, 6.006, 18.089], [10.496, 0.744, 19.822], [3.807, 4.27, 23.717], [6.252, 7.765, 23.765], [8.049, 2.518, 18.136], [6.572, 6.013, 21.953], [7.689, 0.765, 22.233], [0.446, 9.413, 18.158], [3.851, 6.01, 21.757], [6.903, 0.761, 16.154], [0.019, 4.442, 19.246], [9.106, 9.512, 21.756], [7.69, 4.264, 22.239], [9.06, 7.765, 23.714], [3.806, 0.766, 23.708], [2.441, 7.762, 22.235], [6.247, 0.76, 23.758], [1.684, 4.11, 17.951], [5.306, 0.837, 19.872], [2.82, 2.403, 18.135], [9.428, 9.441, 19.587], [6.1, 7.478, 16.382], [9.054, 0.767, 23.709], [8.003, 7.774, 20.081], [9.255, 5.986, 19.67], [10.354, 6.012, 23.342], [0.03, 7.495, 19.551], [2.441, 4.264, 22.239], [5.106, 9.511, 23.336], [6.571, 2.515, 21.951], [1.326, 9.513, 21.955], [4.261, 6.475, 16.389], [3.591, 4.444, 16.592], [6.251, 4.26, 23.768], [5.328, 5.974, 18.162], [9.1, 2.518, 21.757], [5.103, 6.011, 23.344], [2.437, 0.765, 22.237], [3.85, 2.521, 21.758], [6.753, 4.268, 18.407], [7.692, 7.762, 22.238], [4.13, 2.519, 19.662], [1.322, 6.012, 21.948], [2.743, 7.832, 20.162], [5.603, 9.577, 18.144], [5.253, 7.749, 19.846], [9.465, 2.517, 19.545], [9.058, 4.27, 23.714], [3.854, 9.51, 21.752], [1.32, 2.513, 21.947], [2.751, 0.716, 20.102], [7.993, 0.748, 20.054], [2.728, 4.273, 20.014], [0.317, 2.318, 17.91], [1.55, 0.695, 18.378], [2.68, 4.013, 13.708], [10.353, 9.512, 23.344], [3.982, 6.004, 19.687], [1.002, 7.761, 23.764], [0.997, 0.765, 23.766], [5.103, 2.513, 23.343], [5.284, 4.217, 19.862], [1.001, 4.261, 23.765], [8.037, 4.238, 20.107], [3.81, 7.764, 23.707], [4.238, 9.537, 19.69], [10.352, 2.514, 23.341], [6.654, 7.819, 18.304], [2.94, 7.826, 15.9], [6.774, 0.739, 18.358], [6.577, 9.512, 21.945], [9.1, 6.015, 21.756], [6.529, 4.264, 16.35], [0.847, 4.606, 16.271], [3.734, 2.45, 13.506], [3.048, 9.624, 16.14], [4.971, 3.276, 16.332], [4.864, 5.925, 14.553], [0.205, 5.852, 13.625], [8.119, 9.522, 18.071], [9.703, 0.979, 15.878], [2.969, 9.445, 18.11], [2.535, 6.27, 18.146], [5.463, 2.471, 17.961], [8.797, 1.281, 13.157], [1.631, 7.937, 18.621], [3.634, 5.603, 13.352], [7.541, 5.958, 14.924], [0.893, 4.402, 14.523], [4.976, 2.064, 14.886], [1.744, 0.396, 16.284]]}, "structure_after_r2SCAN": {"cell_angstrom": [10.5, 10.5, 29.0], "elements": "Si Si O O Si O O Si O Si Si Si O O O O Si Si O O O O Si O O O O O Si O Si O O O O O Si O Si O Si O O O O O O O O O Si O Si Si Si Si O Si O O O O O Si Si O O O O O O Si O O O O O O Hf O O O O O Hf O O Hf O Hf O O Hf O O O Hf Hf O Hf Hf O O Hf O O O O Hf Hf O Hf Hf Hf O O O O Hf O O O O O O O Hf O Hf Hf O O Hf O O O O Hf Hf Hf O Hf O O O O Ga Ga Ga O O O Ba O O O O Ga Ga Ba Ga O O", "tags": "1001111011100101110100101010010110101001110001111110100011100001001110101122122121122222211111211212222112122221212111122211111121222121212111221111111111111111111", "positions_angstrom": [[6.468, 3.543, 12.082], [10.06, 7.42, 6.33], [2.42, 7.739, 7.468], [3.396, 8.087, 9.8], [9.248, 2.88, 13.041], [0.571, 3.46, 9.394], [6.639, 5.951, 9.86], [6.4, 3.985, 6.876], [5.365, 9.717, 10.248], [2.459, 0.166, 12.132], [8.009, 0.154, 12.399], [7.18, 6.887, 6.024], [9.618, 8.591, 7.382], [3.535, 9.427, 12.082], [2.889, 2.609, 8.393], [0.504, 9.546, 10.007], [10.432, 4.322, 10.556], [7.62, 4.691, 9.602], [6.654, 5.325, 5.934], [1.035, 5.311, 11.135], [2.307, 5.9, 5.673], [6.117, 7.909, 5.293], [5.272, 5.776, 10.692], [0.992, 3.598, 6.867], [4.276, 4.736, 9.899], [8.722, 7.001, 5.464], [0.456, 7.647, 11.944], [6.251, 1.048, 8.44], [8.091, 9.01, 7.747], [5.56, 4.95, 12.094], [3.432, 8.661, 8.319], [2.29, 0.784, 10.613], [10.192, 3.175, 14.307], [0.709, 1.144, 8.314], [7.087, 3.5, 10.578], [4.889, 4.062, 7.446], [1.269, 6.313, 12.397], [2.571, 5.163, 8.147], [4.986, 8.916, 5.918], [2.862, 6.481, 12.603], [1.55, 0.12, 9.307], [0.987, 10.099, 12.54], [0.806, 8.001, 5.426], [0.138, 6.085, 7.091], [6.625, 2.439, 6.295], [9.021, 9.442, 11.959], [7.313, 0.736, 11.039], [9.969, 3.263, 11.672], [7.779, 3.663, 13.087], [9.127, 5.099, 9.981], [4.376, 8.649, 10.962], [2.778, 10.134, 8.311], [10.585, 9.164, 11.566], [1.266, 2.675, 8.201], [3.678, 4.028, 8.513], [6.469, 0.862, 6.816], [5.084, 7.253, 11.359], [6.264, 0.145, 15.044], [5.421, 2.413, 12.406], [7.447, 4.266, 8.076], [7.717, 10.283, 6.759], [4.834, 8.659, 7.524], [3.55, 8.438, 5.232], [6.643, 0.057, 9.726], [1.484, 5.181, 6.921], [7.299, 7.582, 7.509], [2.823, 1.199, 13.262], [7.783, 9.506, 9.232], [6.926, -0.196, 13.538], [5.354, 0.035, 5.891], [5.11, 9.596, 15.273], [2.321, 7.546, 5.854], [8.714, 5.52, 18.089], [11.234, 0.26, 19.831], [4.598, 3.765, 23.748], [7.043, 7.259, 23.796], [8.803, 2.009, 18.117], [7.362, 5.507, 21.984], [8.479, 0.259, 22.264], [1.19, 8.884, 18.253], [4.642, 5.504, 21.788], [7.434, 0.341, 16.13], [0.764, 3.953, 19.291], [9.896, 9.007, 21.787], [8.48, 3.758, 22.27], [9.85, 7.259, 23.745], [4.596, 0.26, 23.739], [3.231, 7.256, 22.266], [7.038, 0.254, 23.789], [2.408, 3.607, 17.969], [6.059, 0.35, 19.896], [3.546, 1.889, 18.144], [10.148, 8.95, 19.613], [6.719, 7.028, 16.452], [9.844, 0.261, 23.74], [8.748, 7.274, 20.102], [9.993, 5.485, 19.7], [11.144, 5.507, 23.373], [0.773, 6.969, 19.608], [3.231, 3.758, 22.27], [5.896, 9.005, 23.368], [7.361, 2.009, 21.982], [2.116, 9.008, 21.986], [4.91, 6.012, 16.458], [4.239, 3.971, 16.689], [7.042, 3.754, 23.8], [6.063, 5.455, 18.202], [9.89, 2.012, 21.788], [5.893, 5.506, 23.376], [3.228, 0.259, 22.268], [4.641, 2.015, 21.789], [7.474, 3.785, 18.444], [8.483, 7.257, 22.27], [4.86, 2.018, 19.691], [2.112, 5.506, 21.979], [3.5, 7.341, 20.194], [6.334, 9.088, 18.188], [5.989, 7.253, 19.875], [10.192, 2.029, 19.57], [9.848, 3.765, 23.746], [4.644, 9.005, 21.783], [2.111, 2.007, 21.978], [3.504, 0.203, 20.112], [8.746, 0.248, 20.06], [3.475, 3.771, 20.01], [1.05, 1.854, 17.942], [2.254, 0.198, 18.396], [3.065, 3.864, 13.824], [11.143, 9.006, 23.375], [4.731, 5.497, 19.727], [1.793, 7.255, 23.796], [1.787, 0.259, 23.797], [5.893, 2.007, 23.375], [6.034, 3.715, 19.916], [1.791, 3.755, 23.796], [8.786, 3.727, 20.117], [4.6, 7.258, 23.738], [4.963, 9.057, 19.71], [11.142, 2.008, 23.373], [7.371, 7.334, 18.366], [3.556, 7.298, 15.83], [7.488, 0.246, 18.376], [7.367, 9.006, 21.976], [9.89, 5.509, 21.787], [7.209, 3.774, 16.38], [1.41, 4.132, 16.337], [4.143, 2.302, 13.706], [3.598, 9.097, 16.147], [5.635, 2.829, 16.423], [5.406, 5.429, 14.616], [0.601, 5.689, 13.737], [8.844, 9.024, 18.078], [10.312, 0.88, 15.869], [3.695, 8.938, 18.1], [3.28, 5.809, 18.169], [6.19, 2.004, 18.014], [8.963, 1.292, 13.061], [2.36, 7.434, 18.691], [4.033, 5.46, 13.508], [8.319, 5.611, 15.17], [1.308, 4.197, 14.578], [5.401, 1.664, 14.985], [2.304, -0.115, 16.305]]}, "run_times": ["melt and quench of 2 cells with the learned potential PET-MAD, 64 runs (163 atoms): 2,168 to 7,586 s each on 4 vCPUs (AMD EPYC, Intel Xeon).", "r²SCAN relaxation, 128 runs (163 atoms): 116 to 710 s each on 16 vCPUs (AMD EPYC, Intel Xeon).", "HSE06 single point, 4 runs (163 atoms): 454 to 679 s each on 16 vCPUs (AMD EPYC)."]}